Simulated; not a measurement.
{"formula": "AlOF", "space_group": "P2_1/c", "property": "Bader charges", "method": {"name": "r²SCAN, with Bader's analysis of the density", "program": "our DFT code", "known_error": "In our tests on over 100 crystals, our DFT code's and VASP's mean charges of an element differed by 0.01 e in the median, and by about 0.3 e at most, in perchlorates, where our DFT code's match a calculation with all the electrons."}, "notes": ["A Bader charge is not an oxidation state: in a salt it's usually smaller, and in an alloy it also counts how the atoms share the space.", "Our own script averages the atoms' charges, and gives any maximum of the density on a bond between two like atoms of a non-metal or metalloid to those atoms.", "The remaining notes are on the crystal's structure and ground state.", "The gap in r²SCAN is typically 20 to 30% too narrow, by our tests."], "caution": "The crystal's structure or ground state is in some doubt; see the notes after the results.", "structure": {"cell": {"a": 4.751, "b": 4.591, "c": 5.987, "beta": 103.58}, "sites": [["Al", "4e", 0.2065, 0.1022, 0.1821], ["O", "4e", 0.0868, 0.1764, 0.8817], ["F", "4e", 0.4634, 0.666, 0.8085]], "relaxed_in": "r²SCAN", "starting_structure": "a calculated one from the Alexandria database"}, "values": {"mean_charges_e": {"Al": 2.6, "O": -1.7, "F": -0.91}, "mean_basin_volumes_Å3": {"Al": 3.4, "O": 15.3, "F": 13.1}}, "ground_state": {"method": "r²SCAN", "program": "our DFT code", "energy_above_hull_meV_per_atom": 59, "magnetic_order": "none"}, "notes_on_the_results": {"notes": ["The remaining notes are on the crystal's structure and ground state.", "Another structure of this formula, one from the Materials Project in space group Pnma, lies 25 meV per atom below the crystal."]}, "run_times": {"this_property": ["Our DFT code, r²SCAN single point with Bader charges (12 atoms, 300 k-points): 15 s on 4 vCPUs (AMD EPYC)."]}}